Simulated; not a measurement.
{"formula": "GaAl3N4", "space_group": "Pm", "property": "vacancy", "of": {"defect": "Ga vacancy", "charge": 0}, "method": {"name": "r²SCAN supercell, relaxed in a fixed cell", "program": "dft", "known_error": "In 25 pure metals the vacancy's energy was 0.3 eV from the measured one on average and up to 1.1 eV off, and five vacancies other than O's in compounds with a gap were 0.2 to 1.1 eV too low; no alloy or metallic compound was checked, and of magnetic compounds only two oxides, whose O vacancies were 0.3 and 0.9 eV too high."}, "notes": ["It is in a supercell of 96 atoms that repeats every 10.8 Å.", "In the compound the chemical potential of Ga is at most its element's, and wherever it is lower, the vacancy costs less by as much.", "Only the neutral defect was calculated, though in a crystal with a gap a charged one may cost less.", "The remaining notes are on the crystal's structure and ground state.", "The gap in r²SCAN is typically 20 to 30% too narrow, by our tests."], "caution": "Some of these results are doubtful; see the notes after them.", "values": {"formation_energy_with_its_atom_put_in_its_element_eV": 7.54, "the_same_with_no_atom_moved_eV": 8.0, "element_as": "α-Ga (space group Cmce)", "change_of_net_moment_muB": 3.0}, "structure": {"cell": {"a": 5.038, "b": 3.125, "c": 5.411, "beta": 90.04}, "sites": [["Ga", "1a", 0, 0, 0], ["Al", "1a", 0.4985, 0, 0.3346], ["Al", "1b", 0.4988, 0.5, 0.8313], ["Al", "1b", 0.9992, 0.5, 0.4989], ["N", "1a", 0.3888, 0, 0.9999], ["N", "1a", 0.8761, 0, 0.3403], ["N", "1b", 0.3768, 0.5, 0.4991], ["N", "1b", 0.8741, 0.5, 0.8255]], "relaxed_in": "r²SCAN", "starting_structure": "a calculated one from the Materials Project"}, "ground_state": {"method": "r²SCAN", "program": "dft", "energy_above_hull_meV_per_atom": 4, "magnetic_order": "none"}, "notes_on_the_results": {"notes": ["Relaxing moves the nearest atoms: 4 N by 0.15 Å outwards on average.", "The crystal's gap in r²SCAN is 4.15 eV, and the vacancy leaves 1.0 electrons in it, about 0.3 eV above the valence band, and 3.0 empty states in it, about 1.4 eV above the valence band.", "Many real oxides, nitrides and halides trap a hole on one or two anions beside a cation's vacancy, and a functional without exact exchange tends to spread it. So such a vacancy's empty levels may lie much deeper in the gap, and nothing here shows that it is a shallow acceptor.", "A learned potential (PET-OMat) gave DFT its first guess, and found no other low minimum by pushing the atoms around this vacancy. Seven further starting structures for DFT had a new bond between two of the vacancy's anions, or one anion moved into the empty site. Those gave no clearly lower form. Also relaxed: the same site from a starting structure with bonded anions, 2.14 eV higher (its largest move is N's 0.92 Å, its shortest new contact is N–N at 1.40 Å and its highest filled level lies about 1.2 eV above the valence band); the same site from a starting structure with an anion in the empty site, 2.68 eV higher (its largest move is N's 2.05 Å, its shortest new contact is N–N at 1.50 Å and its highest filled level lies about 1.3 eV above the valence band); the same site from a starting structure with bonded anions, 2.74 eV higher (its largest move is N's 1.01 Å, its shortest new contact is N–N at 1.40 Å and its highest filled level lies about 1.2 eV above the valence band); the same site from a starting structure with an anion in the empty site, 3.22 eV higher; the same site from a starting structure with an anion in the empty site, 3.43 eV higher."]}, "run_times": {"this_property": ["The learned potential PET-OMat, relaxations of a supercell with a vacancy (95 atoms, 1 defect position): 53 s on 16 vCPUs (AMD EPYC).", "r²SCAN relaxation in a fixed cell, 17 runs (9 k-points): from 20 s (96 atoms, 4 steps) to 66 s (95 atoms, spin-polarised, 8 steps) on 16 vCPUs (AMD EPYC), summing to 13 min.", "r²SCAN single point, 21 runs (95 atoms, spin-polarised): from 26 s (9 k-points) to 50 s (20 k-points) on 16 vCPUs (AMD EPYC), summing to 12 min.", "r²SCAN single point, 2 runs (8 atoms): 5 s (108 k-points) and 5 s (240 k-points) on 4 vCPUs.", "Together these used 7.0 vCPU-hours.", "Its runs, timed or not, include those on the perfect crystal, but not any shared ones behind its element's energy."]}}